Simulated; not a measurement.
{"formula": "BiInF6", "space_group": "R-3", "property": "Seebeck coefficient against doping and temperature", "of": {"carriers": "electrons"}, "method": {"name": "Boltzmann equation at a constant relaxation time, on r²SCAN's bands with spin–orbit coupling", "program": "The DFT code and BoltzTraP2 26.3.1", "known_error": "In our only tests with gaps over 1 eV in r²SCAN, on three oxides and TiCoSb, whose gaps reach 2.2 eV, it fell short of all 14 measured coefficients, typically by a third."}, "notes": ["BoltzTraP2 interpolated the bands from 263 k-points that symmetry leaves distinct, and misses further points near the edges by about 1 meV.", "Each mass is that of one parabolic band with as many electrons and the same conductivity or Seebeck coefficient.", "The values without an axis are for grains of all orientations side by side.", "While one sign of carrier conducts, the coefficient depends on how the relaxation time changes with energy, and not on its length. The second set of values has scattering in proportion to the density of states, which in doped crystals missed measurements by more, nearly always falling short, and sometimes had the wrong sign.", "The highest power factor is sought among the dopings of 10¹⁷ to 10²¹ per cm³ that give the coefficient the carriers' own sign, and leave the Fermi level within 0.5 eV of the gap.", "Doping only moves the Fermi level in the static crystal's bands, which is crude at 10²¹ per cm³. Phonon drag and polarons are left out, and whether the crystal can be so doped or so heated isn't calculated.", "The remaining notes are on the crystal's structure and ground state.", "Without spin–orbit coupling, the gap in r²SCAN of a compound of Pb, Bi or Po can be far wider than the real one, as it is in PbTe and Bi₂Te₃.", "With spin–orbit coupling a gap in r²SCAN is usually too narrow, so it needn't be nearer the real one than the gap without."], "structure": {"cell": {"a": 5.523, "c": 15.387}, "sites": [["Bi", "3a", 0, 0, 0], ["In", "3b", 0, 0, 0.5], ["F", "18f", 0.0174, 0.3759, 0.2464]], "relaxed_in": "r²SCAN", "starting_structure": "a calculated one from the Alexandria database"}, "values": {"net_doping_per_cm3": [1e+18, 1e+19, 1e+20, 1e+21], "seebeck_coefficient_microvolt_per_K": {"300 K": [-634, -437, -244, -87], "600 K": [-723, -525, -328, -144], "900 K": [-764, -565, -368, -173]}, "seebeck_coefficient_with_scattering_by_density_of_states_microvolt_per_K": {"300 K": [-573, -376, -188, -41], "600 K": [-662, -464, -268, -88], "900 K": [-710, -512, -315, -124]}, "seebeck_coefficient_by_axis_microvolt_per_K": {"a": {"300 K": [-636, -438, -245, -88], "600 K": [-724, -526, -330, -145], "900 K": [-765, -567, -369, -174]}, "c": {"300 K": [-633, -435, -243, -86], "600 K": [-721, -523, -326, -142], "900 K": [-762, -564, -366, -171]}}, "conductivity_over_relaxation_time_1e18_per_ohm_m_s": {"300 K": [0.022, 0.22, 2.2, 19], "600 K": [0.018, 0.18, 1.8, 16], "900 K": [0.014, 0.14, 1.4, 13]}, "conductivity_over_relaxation_time_by_axis_1e18_per_ohm_m_s": {"a": {"300 K": [0.019, 0.19, 1.9, 17], "600 K": [0.016, 0.16, 1.6, 14], "900 K": [0.013, 0.13, 1.3, 11]}, "c": {"300 K": [0.027, 0.27, 2.6, 23], "600 K": [0.022, 0.22, 2.1, 19], "900 K": [0.017, 0.17, 1.7, 15]}}, "fermi_level_above_the_conduction_band_bottom_eV": {"300 K": [-0.12, -0.06, 0.0, 0.11], "600 K": [-0.31, -0.19, -0.07, 0.08], "900 K": [-0.53, -0.35, -0.17, 0.03]}, "conductivity_mass_in_electron_masses": {"300 K": [1.3, 1.3, 1.3, 1.5], "600 K": [1.6, 1.6, 1.6, 1.8], "900 K": [2.0, 2.0, 2.0, 2.2]}, "seebeck_mass_in_electron_masses": {"300 K": [3.0, 3.0, 3.0, 3.1], "600 K": [3.0, 3.0, 3.0, 2.9], "900 K": [2.7, 2.7, 2.7, 2.5]}, "highest_power_factor_over_relaxation_time_1e10_W_per_m_K2_s": {"300 K": 16, "600 K": 33, "900 K": 38}, "doping_at_that_power_factor_per_cm3": {"300 K": 4e+20, "600 K": 7e+20, "900 K": 9e+20}, "seebeck_coefficient_at_that_power_factor_microvolt_per_K": {"300 K": -142, "600 K": -170, "900 K": -186}, "gap_of_these_bands_eV": 4.36}, "ground_state": {"method": "r²SCAN", "program": "dft", "energy_above_hull_meV_per_atom": 52, "magnetic_order": "none"}, "notes_on_the_results": {"notes": ["The bands have a gap of 4.36 eV, against a gap of 4.81 eV without spin–orbit coupling.", "Within 0.3 eV of their bottom, the conduction bands have minima at the zone-boundary point k = (0.5, 0, 0.5) (3 valleys) and at the zone-boundary point k = (0, 0, 1.5) (one valley, 0.01 eV higher). Here k is in the reciprocal axes of the conventional cell. Valleys with a barrier of under 15 meV between them count as one."]}, "run_times": {"this_property": ["r²SCAN+SOC single point with band energies, 2 runs (8 atoms, 4×4×4 k-mesh): 8 s (bands at 56 k-points) and 19 s (bands at 247 k-points) on 16 vCPUs (AMD EPYC).", "BoltzTraP2, band interpolation and Boltzmann transport (8 atoms, 2 bands, 263 irreducible k-points): 3 s on 4 vCPUs (Intel Xeon).", "BoltzTraP2, band interpolation and search for valleys (8 atoms, 2 bands, 263 irreducible k-points): 2 s on 4 vCPUs (Intel Xeon).", "Together these used 7.5 vCPU-minutes."]}}